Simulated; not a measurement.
{"formula": "La2NiRh4P3", "space_group": "P-4m2", "property": "Bader charges", "method": {"name": "r²SCAN, with Bader's analysis of the density", "program": "our DFT code", "known_error": "In our tests on over 100 crystals, our DFT code's and VASP's mean charges of an element differed by 0.01 e in the median, and by about 0.3 e at most, in perchlorates, where our DFT code's match a calculation with all the electrons."}, "notes": ["Sites are numbered by element in the order of the structure's list, and are given only where an element's atoms differ by 0.05 e or more.", "A Bader charge is not an oxidation state: in a salt it's usually smaller, and in an alloy it also counts how the atoms share the space.", "Our own script averages the atoms' charges, and gives any maximum of the density on a bond between two like atoms of a non-metal or metalloid to those atoms.", "Electrons between the atoms, as in an electride, count as an atom's unless the density has a maximum there.", "The remaining notes are on the crystal's structure and ground state.", "r²SCAN can give a metal moments that are too large, or that the real one lacks, and can choose the wrong order."], "caution": "The crystal's structure or ground state is in some doubt; see the notes after the results.", "values": {"mean_charges_e": {"La": 1.59, "Ni": 0.02, "Rh": -0.43, "P": -0.5}, "charges_of_unlike_sites_e": {"Rh1": -0.28, "Rh2": -0.27, "Rh3": -0.58}, "mean_basin_volumes_Å3": {"La": 19.4, "Ni": 12.2, "Rh": 17.3, "P": 16.1}}, "structure": {"cell": {"a": 4.15, "c": 9.771}, "sites": [["La", "2g", 0, 0.5, 0.2415], ["Ni", "1a", 0, 0, 0], ["Rh", "1c", 0.5, 0.5, 0.5], ["Rh", "1d", 0, 0, 0.5], ["Rh", "2g", 0, 0.5, 0.8756], ["P", "1b", 0.5, 0.5, 0], ["P", "2g", 0, 0.5, 0.6353]], "relaxed_in": "r²SCAN", "starting_structure": "a calculated one from the Alexandria database"}, "ground_state": {"method": "r²SCAN", "program": "our DFT code", "energy_above_hull_meV_per_atom": 66, "magnetic_order": "ferromagnetic", "kind_of_order_is_decided_in_this_method": false}, "notes_on_the_results": {"notes": ["The remaining notes are on the crystal's structure and ground state.", "The magnetic order is undecided, since the lowest states are too close to rank with confidence."]}, "run_times": {"this_property": ["Our DFT code, r²SCAN single point with Bader charges (10 atoms, 864 k-points, spin-polarised): 53 s on 16 vCPUs (AMD EPYC)."]}}